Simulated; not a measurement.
{"formula": "BaNi2Ga3", "space_group": "Cmcm", "property": "Bader charges", "method": {"name": "r²SCAN, with Bader's analysis of the density", "program": "our DFT code", "known_error": "In our tests on over 100 crystals, our DFT code's and VASP's mean charges of an element differed by 0.01 e in the median, and by about 0.3 e at most, in perchlorates, where our DFT code's match a calculation with all the electrons."}, "notes": ["A Bader charge is not an oxidation state: in a salt it's usually smaller, and in an alloy it also counts how the atoms share the space.", "Our own script averages the atoms' charges, and gives any maximum of the density on a bond between two like atoms of a non-metal or metalloid to those atoms.", "Electrons between the atoms, as in an electride, count as an atom's unless the density has a maximum there."], "values": {"mean_charges_e": {"Ba": 1.1, "Ni": -0.44, "Ga": -0.08}, "mean_basin_volumes_Å3": {"Ba": 24.9, "Ni": 14.8, "Ga": 17.2}}, "structure": {"cell": {"a": 10.617, "b": 7.78, "c": 5.14}, "sites": [["Ba", "4c", 0, 0.1471, 0.25], ["Ni", "8e", 0.305, 0, 0], ["Ga", "4c", 0, 0.5718, 0.25], ["Ga", "8g", 0.2028, 0.7751, 0.25]], "relaxed_in": "r²SCAN", "starting_structure": "a calculated one from the Open Quantum Materials Database"}, "ground_state": {"method": "r²SCAN", "program": "our DFT code", "energy_above_hull_meV_per_atom": 0, "magnetic_order": "none"}, "run_times": {"this_property": ["Our DFT code, r²SCAN single point with Bader charges (12 atoms, 420 k-points): 14 s on 16 vCPUs (AMD EPYC)."]}}